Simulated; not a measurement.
{"series": "Ir(MeCp)(cod)* → Ir(cyclo[C(CH2)CHCHCHCH])(cod)* + H* (MeCp is methylcyclopentadienyl, C6H7) (cod is 1,5-cyclooctadiene, C8H12) on Ir(211)", "what_changes": "the layer that covers the face", "about": "These values are gathered from the members' own records, and the series may have further members that aren't given here. A pair of members is compared in the methods that have both. The methods disagree on it if two put it in opposite orders, each by more than any stated margin, and it's otherwise too close to tell if one is within that margin. Signs are counted likewise. A percentage is null where the mean size is within the margin. Agreement between methods doesn't show that they're right.", "quantities": [{"quantity": "the top above the free molecule, in eV", "methods_and_checks": ["Plane-wave PAW DFT. rev-vdW-DF2 made the structures and vibrations, from starts that learned potentials proposed, and r²SCAN+rVV10, optB88-vdW and RPBE are single points on those structures. optB88-vdW is close kin to rev-vdW-DF2, so their agreement shows little. RPBE has no dispersion, so it binds large fragments too weakly, to the slab and to each other. A star marks what is adsorbed. Energies are electronic, with no zero-point energy unless they say so. PET-MAD ran with D3 dispersion. A covered cell keeps its whole layer, and no barrier to getting through that is counted. Against 15 barriers of small molecules on Ru, Rh, Ir and NiAl, derived from measurements (three are those of functionals that match molecular beams, one of them RPBE), the mean absolute error was 0.41 eV (46% of the mean size) in rev-vdW-DF2, 0.50 (55%) in r²SCAN+rVV10, 0.35 (39%) in optB88-vdW and 0.16 (18%) in RPBE. On average rev-vdW-DF2 put the 7 from the gas 0.56 eV (77%) too low, the 5 splittings on the surface 0.29 eV (31%) too low and the 3 recombinations 0.28 eV (22%) too high. In rev-vdW-DF2, 29 differences between them of over 0.2 eV (0.87 on average) were 58% off, and 86% had the right sign. So rev-vdW-DF2 missed our pass mark (0.2 eV and 25%, with differences under 50% off and 85% right in sign). RPBE met it. Trends between faces are barely tested. No measured case had a halogen, a precursor or a large ligand, or was on Mo or a silicide. That check is of clean faces. Among spectators only two values were checked, water's binding among O on Ru and CO's barrier to burning among O on Rh (with 0.44 of a layer, against the measured 0.5), and the mean absolute error was 0.18 eV (20% of the mean size) in rev-vdW-DF2, 0.33 (37%) in r²SCAN+rVV10, 0.18 (21%) in optB88-vdW and 0.27 (30%) in RPBE. These are too few for a pass."], "members": [{"member": "none", "rev-vdW-DF2": -3.87, "r²SCAN+rVV10": -4.63, "optB88-vdW": -3.58, "RPBE": -0.51}, {"member": "(MeCp)*, 2 in the cell, or 1.1 a nm² (MeCp is methylcyclopentadienyl, C6H7)", "note": "Its own record lists doubts.", "rev-vdW-DF2": -3.37, "r²SCAN+rVV10": -4.12, "optB88-vdW": -3.12, "RPBE": 0.38}, {"member": "H*, 10 in the cell, or 5.5 a nm²", "note": "Its own record lists doubts.", "rev-vdW-DF2": -2.31, "r²SCAN+rVV10": -3.03, "optB88-vdW": -2.04, "RPBE": 1.3}, {"member": "CO*, 14 in the cell, or 7.7 a nm²", "note": "Its own record lists doubts.", "rev-vdW-DF2": -0.81, "r²SCAN+rVV10": -1.29, "optB88-vdW": -0.9, "RPBE": 2.13}, {"member": "NH*, 14 in the cell, or 7.7 a nm²", "note": "Its own record lists doubts.", "rev-vdW-DF2": 0.46, "r²SCAN+rVV10": 0.12, "optB88-vdW": 0.27, "RPBE": 1.94}, {"member": "O*, 14 in the cell, or 7.7 a nm²", "note": "Its own record lists doubts.", "rev-vdW-DF2": -1.29, "r²SCAN+rVV10": -2.11, "optB88-vdW": -1.24, "RPBE": 2.61}], "agreement": {"margin": 0.05, "all methods but RPBE": {"on_each_member's_sign": {"agree": 6, "disagree": 0}, "on_each_pair's_order": {"agree": 15, "disagree": 0}}, "all methods": {"on_each_member's_sign": {"agree": 2, "disagree": 4}, "on_each_pair's_order": {"agree": 12, "disagree": 3}}, "r²SCAN+rVV10 against rev-vdW-DF2": {"on_each_member's_sign": {"agree": 6, "disagree": 0}, "on_each_pair's_order": {"agree": 15, "disagree": 0}, "mean_difference": -0.645, "mean_absolute_difference_as_percent_of_the_mean_size": 32.0, "mean_absolute_difference_in_changes_between_members_as_percent_of_their_mean_size": 10.8}, "optB88-vdW against rev-vdW-DF2": {"on_each_member's_sign": {"agree": 6, "disagree": 0}, "on_each_pair's_order": {"agree": 15, "disagree": 0}, "mean_difference": 0.0967, "mean_absolute_difference_as_percent_of_the_mean_size": 9.4, "mean_absolute_difference_in_changes_between_members_as_percent_of_their_mean_size": 12.1}, "RPBE against rev-vdW-DF2": {"on_each_member's_sign": {"agree": 2, "disagree": 4}, "on_each_pair's_order": {"agree": 12, "disagree": 3}, "mean_difference": 3.17, "mean_absolute_difference_as_percent_of_the_mean_size": 157.2, "mean_absolute_difference_in_changes_between_members_as_percent_of_their_mean_size": 48.7}}}]}